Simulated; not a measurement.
{"step": "Ru(C6H6)(chd)* → Ru(chd)* + C6H6*", "covered_by": "NH*, 12 in the cell, or 7.5 a nm²", "abbreviations": {"chd": "1,3-cyclohexadiene, C6H8", "C6H6": "benzene, C6H6"}, "face": "Ru(0001)", "about": "Part of a network of reactions for the thermal atomic layer deposition of Ru on itself. The slab was cut from the crystal at rev-vdW-DF2's lattice (a = 2.711, c = 4.276 Å), and is 6.4 Å thick, with its lowest 50% of atoms held. In rev-vdW-DF2's tests of this slab with Cl, CO and an adatom, a finer k-mesh than the energies' moved an energy of adsorption by up to 0.01 eV (0.5%), a wider cell (where the site was the same) by 0.01 eV (0.6%), and more held layers by 0.07 eV (3.3%), where the percentages are of those energies' mean size.", "method": "Plane-wave PAW DFT in our DFT code. rev-vdW-DF2 made the structures and vibrations, from starts that learned potentials proposed, and r²SCAN+rVV10, optB88-vdW and RPBE are single points on those structures. optB88-vdW is close kin to rev-vdW-DF2, so their agreement shows little. RPBE has no dispersion, so it binds large fragments too weakly, to the slab and to each other. A star marks what is adsorbed. Energies are electronic, with no zero-point energy unless they say so. PET-MAD ran with D3 dispersion. The slab is Ru100, with its lowest 50 atoms held, in a cell of 1.59 nm² by 27.5 Å, with a dipole correction. Its k-mesh is 2×2 shifted for structures and 3×3 shifted for energies, which are extrapolated from a Gaussian smearing of 0.2 eV. Each energy had a search for lower electronic states. rev-vdW-DF2's also tested for a magnet, and the other methods have spin only where it found one. In a bond or a structure the slab's atoms are marked (s) and the layer's (l), and z is from the slab's highest atom under the layer alone. Atoms count as bonded within 1.22 times the sum of their covalent radii plus 0.1 Å, and hollows of different stacking aren't told apart. Wavenumbers are with the slab held still, so by the reduced mass the stretch of a bond to one of its atoms is too low, by up to about half where that atom is much the lighter. The layer is held still too, so the stretch of a heavy atom's bond to one of its light atoms can be several times too low. The layer's copies are spectators, and whatever the equation names is added to them. Every structure has that same count, which stay whole on the slab but are arranged anew, and its energy is taken against the layer alone, as its own search arranged it, which needn't be the lowest way. What is added can squeeze the spectators into the rest of a small cell, which can cost more than on a wide face at this coverage. Only a metal atom that is added, bare or in a complex, may bond to spectators, and not if one of its ligands is their like. Any other bond to one counts as another species, and so as another step. Whether such a layer would form, or last at a process's temperature, isn't tested here. Each reactant and product is at its lowest found, in a cell of its own with the whole layer. But Ru(C6H6)(chd)* was sought by landing the free molecule, so a lower form may lie behind a barrier. A path may pass through such a form, and the values still count from the given one.", "the_layer_alone_in_rev-vdW-DF2": {"copies_by_their_bonds": {"N to 3 Ru": 12}}, "search": "The learned potential PET-MAD began 32 scans, tried tops in 48 further arrangements of the spectators, and refined the lowest. DFT tried 3 of its lowest paths, and a lower one may exist. Moves between sites, of the spectators too, are taken to be faster than the step.", "known_errors": ["Against 15 barriers of small molecules on Ru, Rh, Ir and NiAl, derived from measurements (three are those of functionals that match molecular beams, one of them RPBE), the mean absolute error was 0.41 eV (46% of the mean size) in rev-vdW-DF2, 0.50 (55%) in r²SCAN+rVV10, 0.35 (39%) in optB88-vdW and 0.16 (18%) in RPBE. On average rev-vdW-DF2 put the 7 from the gas 0.56 eV (77%) too low, the 5 splittings on the surface 0.29 eV (31%) too low and the 3 recombinations 0.28 eV (22%) too high. In rev-vdW-DF2, 29 differences between them of over 0.2 eV (0.87 on average) were 58% off, and 86% had the right sign. So rev-vdW-DF2 missed our pass mark (0.2 eV and 25%, with differences under 50% off and 85% right in sign). RPBE met it. Trends between faces are barely tested. No measured case had a halogen, a precursor or a large ligand, or was on Mo or a silicide.", "In all 26 whole reactions that were checked against tabulated enthalpies (of metal halides, carbonyls and RuO₄), all four methods put the way from the gaseous precursor to the film too far uphill, by a mean 1.6 to 1.9 eV a molecule (47% to 57% of the mean size). Their spread doesn't show this error, and how it's shared among the steps is unknown.", "That check is of clean faces. Among spectators only two values were checked, water's binding among O on Ru and CO's barrier to burning among O on Rh (with 0.44 of a layer, against the measured 0.5), and the mean absolute error was 0.18 eV (20% of the mean size) in rev-vdW-DF2, 0.33 (37%) in r²SCAN+rVV10, 0.18 (21%) in optB88-vdW and 0.27 (30%) in RPBE. These are too few for a pass.", "A lower arrangement may exist. A fragment that is no step's reactant has seldom had such a start.", "It found one for 1 of the 2 that had none.", "In 14 random cases with no spin in the narrower cells, VASP's r²SCAN+rVV10 gave the saddles' heights over their two ends within 0.008 eV of this program's on average (1.0% of their mean size), and 0.04 eV at worst."], "outcome": "On the lowest proposed path DFT couldn't converge this step's saddle, so the barrier is only an estimate, which may be too high or too low. The top is no stationary point: DFT relaxed it with its reacting coordinates held where PET-MAD's path was highest, and with springs on any other bond within the adsorbate that was about to part. ", "in_rev-vdW-DF2": {"apart": {"Ru(C6H6)(chd)*": "it lies clear of the slab"}, "at_the_top": {"bonds_to_the_slab_Å": {"Ru1–Ru(s)": [3.14]}, "own_bonds_Å": {"Ru1–C2": 2.1, "Ru1–C4": 2.13, "C2–C4": 1.44, "Ru1–C6": 2.13, "C4–C6": 1.44, "C6–C8": 1.51, "C8–C11": 1.54, "Ru1–C14": 2.14, "C2–C14": 1.43, "C11–C14": 1.52, "Ru1–C18": 2.21, "C16–C18": 1.42, "Ru1–C20": 2.36, "C18–C20": 1.44, "C20–C22": 1.42, "C22–C24": 1.38, "C16–C26": 1.39, "C24–C26": 1.41}, "bader_charge_e": 0.08, "bader_charges_e": {"Ru1": 0.61, "C2": -0.12, "C4": -0.14, "C6": -0.09, "C8": 0.06, "C11": 0.06, "C14": -0.09, "C16": -0.05, "C18": -0.14, "C20": -0.09, "C22": -0.01, "C24": -0.02, "C26": -0.03}, "work_function_eV": {"the_layer_alone": 3.21, "with_it": 3.39}, "wavenumbers_cm-1": "41 45 47 59 80 87 90 111 119 153 168 180 247 279 378 392 401 457 467 516 570 581 592 608 669 681 776 793 798 802 824 839 867 874 885 908 922 945 951 974 985 994 1005 1006 1016 1047 1091 1112 1120 1142 1153 1157 1212 1245 1289 1307 1319 1332 1370 1396 1408 1421 1431 1439 1446 1510 1556 2883 2901 2904 2933 2980 3013 3030 3035 3037 3043 3050 3068 3077 3094", "to_the_nearest_spectators_Å": ["Ru1–N(l) 2.40", "H7–H(l) 1.89", "H21–H(l) 2.12", "Ru1–H(l) 2.19"]}}, "notes": ["Ru(C6H6)(chd)* is bound differently on the clean face (C to 1 Ru (×3)), so the two faces' values are of unlike states.", "The clean face's top is no saddle.", "In RPBE the reactant lies above the free molecule at this structure, so barriers and rates from that state mean little there."], "run_times": ["a search for a fragment's layers with the learned potential PET-MAD (162 atoms): 2,599 s on 16 vCPUs (AMD EPYC).", "anneals by molecular dynamics, and relaxations with a learned potential, and not DFT (124 atoms): 93 s on one shared H100.", "relaxations with a learned potential, and not DFT (124 atoms): 1 s on one shared H100.", "rev-vdW-DF2 relaxation of a slab in our DFT code, 4 runs (124 atoms): 105 to 121 s each on 16 vCPUs (AMD EPYC).", "rev-vdW-DF2 single point on a slab in our DFT code, with a search for lower electronic states, 3 runs (124 atoms): 66 to 900 s each on 16 vCPUs (AMD EPYC).", "a search for a fragment's poses with the learned potential PET-MAD (127 atoms): 364 s on 16 vCPUs (AMD EPYC).", "a search for a step's saddles with the learned potential PET-MAD, 2 runs (127 to 151 atoms): 4,777 to 5,290 s each on 16 vCPUs (AMD EPYC).", "a search for a fragment's poses among spectators with the learned potential PET-MAD (151 atoms): 615 s on 16 vCPUs (AMD EPYC).", "rev-vdW-DF2 search for a saddle and its ends in our DFT code, with the learned potential PET-MAD choosing the steps (151 atoms): 9,437 s on 16 vCPUs (AMD EPYC).", "r²SCAN+rVV10 single point on a slab in our DFT code, with a search for lower electronic states, 2 runs (124 to 151 atoms): 358 to 1,346 s each on 16 vCPUs (AMD EPYC, Intel Xeon).", "optB88-vdW single point on a slab in our DFT code, with a search for lower electronic states, 2 runs (124 to 151 atoms): 111 to 214 s each on 16 vCPUs (AMD EPYC).", "RPBE single point on a slab in our DFT code, with a search for lower electronic states, 2 runs (124 to 151 atoms): 78 to 120 s each on 16 vCPUs (AMD EPYC).", "a run of our DFT code that needed more memory (151 atoms): 536 s on 16 vCPUs (AMD EPYC).", "rev-vdW-DF2 single point on a slab in our DFT code, with a search for lower electronic states (151 atoms): 1,527 s on 32 vCPUs (Intel Xeon).", "rev-vdW-DF2 force constants of an adsorbate by finite differences in our DFT code, 5 runs (151 atoms): 1,230 to 2,198 s each on 16 vCPUs (AMD EPYC, Intel Xeon)."]}